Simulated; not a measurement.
{"formula": "ScZn11Si", "space_group": "C2/m", "property": "orbital make-up of the electronic states", "method": {"name": "r²SCAN, with Löwdin's projections of the states", "program": "our DFT code", "known_error": "In our tests on 61 crystals, our DFT code and VASP agreed within 0.05 eV on a centre and 1 point on a share nine times in ten, but another choice of orbitals often changes a share by 10 to 60% of itself, and typically moves a centre by 0.1 eV, or by 0.3 for an early metal's d and 0.7 for a metal's p."}, "notes": ["Our DFT code projects the states on free atoms' orbitals, made orthogonal by Löwdin's method, and our own script averages over energy, so counts and shares are approximate.", "A shell's centre is the mean energy of the middle 80% of its filled states, over all its element's atoms, and its marks are the means around their 10% and 90% points. Its count includes its share of the bonds, so a formally empty shell has one too.", "In our tests against measurement (in arXiv:1505.05245 and arXiv:2007.11150), r²SCAN put the d states of Zn and Cd 1.6 to 3.2 eV too high.", "Energies are from the Fermi level, and states are counted down to −17 eV. A shell may have gaps between its marks, so its centre is a mean and needn't be a level. Weight in a distant band can pull a mark far out, and the centre too.", "Densities of states are of both spins, and are converged to about 5%, except beside narrow peaks and in dips. Those at the Fermi level are averaged over about 0.1 eV, so beside a steep edge they take in its tail.", "The d shell of Sc is wide enough to take in part of the neighbours' states, so its weight in the filled states and at the Fermi level can be too high."], "caution": "Some of these results are doubtful; see the notes after them.", "structure": {"cell": {"a": 5.147, "b": 12.255, "c": 6.612, "beta": 112.95}, "sites": [["Sc", "2a", 0, 0, 0], ["Zn", "2d", 0, 0.5, 0.5], ["Zn", "4e", 0.25, 0.25, 0], ["Zn", "8j", 0.1049, 0.3923, 0.2146], ["Zn", "8j", 0.1811, 0.1768, 0.3523], ["Si", "2c", 0, 0, 0.5]], "relaxed_in": "r²SCAN", "starting_structure": "a calculated one from the Alexandria database"}, "values": {"filled_shells": {"Sc 3d": {"electrons_per_atom": 2.4, "centre_eV": -1.86, "lower_mark_eV": -6.0, "upper_mark_eV": -0.3}, "Zn 3d": {"electrons_per_atom": 10.0, "centre_eV": -8.14, "lower_mark_eV": -8.9, "upper_mark_eV": -7.5}, "Si 3p": {"electrons_per_atom": 4.0, "centre_eV": -4.75, "lower_mark_eV": -8.9, "upper_mark_eV": -1.4}}, "states_at_the_fermi_level_per_eV_per_atom": 0.23, "mean_states_per_eV_per_atom_in_ranges_from_the_fermi_level": {"−1.5 to 0 eV": 0.27, "−0.3 to 0 eV": 0.23, "0 to 0.3 eV": 0.23, "0 to 1.5 eV": 0.35}, "shares_at_the_fermi_level_percent": {"Sc 3d": 24, "Si 3p": 6, "Zn 3d": 3, "the rest": 67}, "states_at_the_fermi_level_per_eV_per_atom_of_its_element": {"Sc 3d": 0.73, "Zn 3d": 0.007, "Si 3p": 0.19}}, "ground_state": {"method": "r²SCAN", "program": "our DFT code", "energy_above_hull_meV_per_atom": 79, "magnetic_order": "none"}, "notes_on_the_results": {"notes": ["Within 1.5 eV of the Fermi level the density of states, per eV and atom and averaged over about 0.1 eV, is highest (0.57) at the upper end of that range. Within 1.5 eV of the Fermi level it is lowest (0.21) at −0.60 eV.", "The rest of the states lies in shells that aren't named, such as most elements' outer s, or in no orbital, as between the atoms. At the Fermi level it is so large that the named shells are a poor description. Most metals' empty p shells aren't projected on, so their neighbours' counts and shares take in part of that weight."]}, "run_times": {"this_property": ["Our DFT code, r²SCAN single point with density of states (13 atoms, 384 k-points, 2,475-point k-mesh for the density of states): 80 s on 16 vCPUs (Intel Xeon)."]}}